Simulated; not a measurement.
{"formula": "VCr3Ga2C2", "space_group": "P3m1", "property": "electric field gradients and quadrupole couplings", "method": {"name": "r²SCAN", "program": "dft", "known_error": "In our tests on 74 crystals, none a known magnet or with a U, 83 quadrupole couplings lay typically 10% from the measured ones, but small ones can be far off, and in four salts with nearly degenerate d orbitals Fe's Mössbauer splittings were mostly 1.6 to 3 times too large."}, "notes": ["The gradients are for atoms at rest. Vzz is the tensor's principal value of largest size. A coupling is the size of eQVzz/h, for the isotope's tabulated quadrupole moment Q (Stone, IAEA, INDC(NDS)-0833, 2021). A site's number counts its element's sites in the structure's order.", "The gradients are those of the magnetic state, whose order, uneven filling of the orbitals or slight distortion can give a site a gradient or an asymmetry that the structure's symmetry forbids. Where it makes a site's atoms differ, the largest is given. An NQR line leaves out the hyperfine field of that order, which would split it.", "The remaining notes are on the crystal's structure and ground state.", "r²SCAN puts the magnetic metals Cr, Fe and Co too low in energy beside many of their compounds, so one that has been made can seem unstable, most of all where that element is among its competing phases.", "r²SCAN can give a metal moments that are too large, or that the real one lacks, and can choose the wrong order."], "caution": "Some of these results are doubtful; see the notes after them.", "values": {"sites": {"V": {"Vzz_1e21_V_per_m2": 2.02, "asymmetry": 0.44, "isotope": "51V", "quadrupole_coupling_size_MHz": 2.54, "highest_NQR_line_MHz": 0.534}, "Cr1": {"Vzz_1e21_V_per_m2": 0.24, "asymmetry": 0.57, "isotope": "53Cr", "quadrupole_coupling_size_MHz": 0.878, "highest_NQR_line_MHz": 0.463}, "Cr2": {"Vzz_1e21_V_per_m2": 0.84, "asymmetry": 0.93, "isotope": "53Cr", "quadrupole_coupling_size_MHz": 3.05, "highest_NQR_line_MHz": 1.73}, "Cr3": {"Vzz_1e21_V_per_m2": -1.63, "asymmetry": 0.54, "isotope": "53Cr", "quadrupole_coupling_size_MHz": 5.93, "highest_NQR_line_MHz": 3.1}, "Ga1": {"Vzz_1e21_V_per_m2": -12.5, "asymmetry": 0.1, "Vzz_axis": "along c", "isotope": "69Ga", "quadrupole_coupling_size_MHz": 51.7, "highest_NQR_line_MHz": 25.9}, "Ga2": {"Vzz_1e21_V_per_m2": -12.4, "asymmetry": 0.03, "Vzz_axis": "along c", "isotope": "69Ga", "quadrupole_coupling_size_MHz": 51.3, "highest_NQR_line_MHz": 25.7}, "C1": {"Vzz_1e21_V_per_m2": 0.63, "asymmetry": 0.37}, "C2": {"Vzz_1e21_V_per_m2": 0.27, "asymmetry": 0.44}}}, "structure": {"cell": {"a": 2.893, "c": 12.664}, "sites": [["V", "1a", 0, 0, 0], ["Cr", "1a", 0, 0, 0.3283], ["Cr", "1b", "1/3", "2/3", 0.4994], ["Cr", "1b", "1/3", "2/3", 0.8257], ["Ga", "1a", 0, 0, 0.6619], ["Ga", "1b", "1/3", "2/3", 0.166], ["C", "1c", "2/3", "1/3", 0.4133], ["C", "1c", "2/3", "1/3", 0.9123]], "relaxed_in": "r²SCAN", "starting_structure": "a calculated one, made by putting other elements into a structure from the Materials Project or the Crystallography Open Database and relaxing it with the learned potential PET-OMat"}, "ground_state": {"method": "r²SCAN", "program": "dft", "energy_above_hull_meV_per_atom": 24, "magnetic_order": "antiferromagnetic"}, "notes_on_the_results": {"notes": ["By Löwdin's projections, Ga1's p orbital along the axis of Vzz holds 0.98 electrons, and the two across it 0.65 each on average; Ga2's p orbital along the axis of Vzz holds 0.99 electrons, and the two across it 0.66 each on average. These counts move charge from anions to cations, so they compare only between sites with like neighbours, and to about 0.03 electron. In our tests such counts followed large changes of a gradient, but not always those of about 10%.", "At V, Cr1, Cr2, Cr3, C1 and C2, a coarser mesh of k-points may change the gradient by up to a quarter, or by 0.04 × 10²¹ V/m² where it is small.", "Where the asymmetry is near 1, Vzz's sign and axis say little.", "The remaining notes are on the crystal's structure and ground state.", "In its magnetic order, a distortion strains the crystal by up to 0.5% and shifts atoms by up to 0.04 Å, which is averaged out in the structure that is given."]}, "run_times": {"this_property": ["r²SCAN single point with electric field gradients, 2 runs (16 atoms, spin-polarised): 76 s (480 k-points) and 3.1 min (1,296 k-points) on 16 vCPUs (AMD EPYC).", "r²SCAN single point (16 atoms, 480 k-points, spin-polarised): 94 s on 16 vCPUs (AMD EPYC).", "Together these used 95 vCPU-minutes."]}}